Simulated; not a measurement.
{"formula": "Lu2Ge2O7", "space_group": "Fd-3m", "property": "spin–orbit splittings at the band edges", "method": {"name": "r²SCAN with spin–orbit coupling", "program": "dft", "known_error": "In our tests on 11 semiconductors with no atom heavier than tellurium, r²SCAN's split-off energies were typically 5% under the measured ones (in Carrier and Wei, arXiv:cond-mat/0403409), while its gaps are usually too narrow, and its spin splittings have had only one test against measurement (Sakano et al., arXiv:1205.3005)."}, "notes": ["The bands, and so the gap, were made self-consistent with spin–orbit coupling, with no atom moved.", "The crystal has an inversion, which with time reversal keeps every level twofold, so no band's spins are split.", "r²SCAN puts lutetium's filled 4f level too high, so it may form the valence top here or mix into it, where a real crystal's doesn't.", "Coordinates of k are in the reciprocal axes of the conventional cell.", "The remaining notes are on the crystal's structure and ground state.", "The gap in r²SCAN is typically 20 to 30% too narrow, by our tests."], "structure": {"origin_choice": 2, "cell": {"a": 9.815}, "sites": [["Lu", "16c", 0, 0, 0], ["Ge", "16d", 0.5, 0.5, 0.5], ["O", "8a", 0.125, 0.125, 0.125], ["O", "48f", 0.4218, 0.125, 0.125]], "relaxed_in": "r²SCAN", "starting_structure": "a guess, made by putting other elements into another crystal's structure, and relaxing or resizing it with learned potentials"}, "values": {"r²SCAN_gap_without_the_coupling_eV": 4.11, "r²SCAN_gap_with_the_coupling_eV": 4.06, "valence_top_at": "near k = (0.65, 0.65, 0)", "conduction_bottom_at": "Γ", "valence_spin_splitting_meV": 0, "valence_spin_splitting_coefficient_α_eV_Å": 0, "conduction_spin_splitting_meV": 0, "conduction_spin_splitting_coefficient_α_eV_Å": 0}, "ground_state": {"method": "r²SCAN", "program": "dft", "energy_above_hull_meV_per_atom": 0, "magnetic_order": "none"}, "notes_on_the_results": {"notes": ["Without the coupling, neither edge is a threefold level that lies clear of the other bands, so no split-off energy is given."]}, "run_times": {"this_property": ["r²SCAN+SOC single point with band energies (22 atoms, 4×4×4 k-mesh, with a search for the band edges over many further k-points): 10 s on 16 vCPUs (AMD EPYC)."]}}